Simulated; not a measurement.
{"formula": "Cu3Si", "space_group": "I4/mmm", "property": "surface energy and work function", "of": {"face": "(1 0 1)", "termination": "half a plane of Si, with Cu at 0.80 Å beneath it as cut"}, "method": {"name": "r²SCAN on a slab", "program": "dft", "known_error": "In our r²SCAN tests, work functions were 0.2 eV too low on average and up to 0.7 (37 faces of 16 crystals), and five elements' mean surface energies within 21% of measurement; compounds' are untested."}, "notes": ["The surface stress is rough: in our test on one face of a metal, it went from 0.8 to 1.9 N/m with the mesh and the thickness.", "The cut leaves half of one plane on each side, and a face that ends in a whole plane can have very different values.", "The cut breaks 41.6 Cu–Si (2.54 Å) and 27.7 Cu–Cu (2.54 Å) bonds per nm², for the two new faces together.", "The slab is bare and stoichiometric. A learned potential (PET-OMat) chose its cut and starting positions, from which r²SCAN relaxed it. A reconstruction may have been missed, and no other thickness was tried."], "caution": "The crystal's structure or ground state is in some doubt; see the notes after the results.", "structure": {"cell": {"a": 3.594, "c": 7.176}, "sites": [["Cu", "2a", 0, 0, 0], ["Cu", "4d", 0, 0.5, 0.25], ["Si", "2b", 0, 0, 0.5]], "relaxed_in": "r²SCAN", "starting_structure": "a calculated one from the Alexandria database", "slab": {"atoms": 40, "thickness_A": 16.1, "surface_cell": {"a": 4.4, "b": 6.72, "gamma": 102.5}}}, "values": {"surface_energy_J_per_m2": 1.53, "work_function_eV": 4.71, "tensile_surface_stress_averaged_over_directions_N_per_m": 0.5, "outer_atoms_move_out_from_slab_middle_A": {"Si": -0.33}}, "ground_state": {"method": "r²SCAN", "program": "dft", "energy_above_hull_meV_per_atom": 35, "magnetic_order": "none"}, "notes_on_the_results": {"notes": ["Another cut of this face gives 1.6 J/m², as the mean of its two sides.", "The remaining notes are on the crystal's structure and ground state.", "Another structure of this formula, one built by analogy in space group Pmmn, lies 22 meV per atom below the crystal."]}, "run_times": {"this_property": ["The learned potential PET-OMat, first guess at the structure, which DFT may not use (4 atoms): 14 s on 4 vCPUs (AMD EPYC).", "The learned potential PET-OMat, screening and relaxations of candidate slabs, 3 runs (at most 112 atoms): from 25 s (1 face) to 1.8 min (13 faces) on 16 vCPUs (AMD EPYC), summing to 2.9 min.", "r²SCAN relaxation in a fixed cell, 5 runs (cell with vacuum, 4 steps): from 16 s (16 atoms, 121 k-points) to 69 s (40 atoms, 54 k-points) on 16 vCPUs (AMD EPYC), summing to 3.1 min.", "r²SCAN single point, 6 runs: from 25 s (8 atoms, 2,299 k-points) to 91 s (40 atoms, 117 k-points, cell with vacuum) on 16 vCPUs (AMD EPYC), summing to 4.5 min.", "r²SCAN single point, 4 runs: from 42 s (4 atoms, 4,864 k-points) to 71 s (4 atoms, 4,576 k-points) on 4 vCPUs (AMD EPYC), summing to 3.8 min.", "Together these used 3.1 vCPU-hours.", "These runs were for 5 cuts of its faces together."]}}